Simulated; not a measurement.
{"formula": "Pr3Au3Bi4", "space_group": "I-43d", "property": "relaxed structure and formation energy", "method": {"name": "r²SCAN+rVV10", "program": "our DFT code", "known_error": "On compounds with a large volume per atom in our tests, it missed measured formation enthalpies by 0.06 eV per atom and volumes by 1.7% on average. Its competing phases and elements may have used one too. Put on one zero, their energies agreed within 0.13 meV per atom in nine of ten, but about one magnetic run in fifty ended in another state."}, "notes": ["A learned potential took the relaxation's first steps, and DFT finished it. No distortion of lower symmetry was looked for, except any that an order of spins or orbitals brings, so the crystal may be unstable against one.", "The values with spin–orbit coupling rest on a further run, with no atom moved. All the others leave it out. In our tests on four compounds of Pb, formation energies lay 0.12 eV per atom below measured enthalpies on average without the coupling, and 0.03 below with it.", "The hull is built from a list of measured and predicted phases of these elements, in the same method. Most of those were relaxed by a learned potential and then loosely by DFT, which in a few left the potential's cell as it was.", "The formation energy is relative to double hcp Pr, fcc Au and rhombohedral Bi.", "Our list of phases has no other structure of this formula, so none was compared.", "Pr is calculated as trivalent, with its 4f electrons held in the core, so their moment and levels are left out. Its PAW file is pslibrary's, regenerated with an added f projector that was set by agreement with VASP.", "Holding 4f in the core leaves false steps in formation energy from one lanthanide to the next. The energy above the hull mostly cancels these steps. A frozen 4f shell overstates the lanthanides' contraction. In our r²SCAN tests against measured cells, insulators' volumes were typically 2% too large with Pr or Nd and 1 to 2% too small with Dy to Tm, against 0.5% too large with Y, La or Lu.", "Without spin–orbit coupling, the gap in r²SCAN+rVV10 of a compound of Pb, Bi or Po can be far wider than the real one, as it is in PbTe and Bi₂Te₃.", "Its values with spin–orbit coupling are our DFT code's without it, plus the changes that VASP finds in r²SCAN, since our DFT code can't add it with our PAW files that hold 4f electrons in the core."], "caution": "Some of these results are doubtful; see the notes after them.", "structure": {"cell": {"a": 10.26}, "sites": [["Pr", "12a", 0.375, 0, 0.25], ["Au", "12b", 0.875, 0, 0.25], ["Bi", "16c", 0.0881, 0.0881, 0.0881]], "relaxed_in": "r²SCAN+rVV10", "before_relaxation": {"source": "a calculated one from the Materials Project", "space_group": "I-43d", "cell": {"a": 10.327}, "sites": [["Pr", "12a", 0.375, 0, 0.25], ["Au", "12b", 0.875, 0, 0.25], ["Bi", "16c", 0.0877, 0.0877, 0.0877]]}}, "values": {"formation_energy_eV_per_atom": -0.869, "energy_above_hull_meV_per_atom": 0, "band_gap_eV": 0.57, "gap_is_direct": false, "least_direct_gap_eV": 0.6, "density_g_per_cm3": 11.38, "volume_Å3_per_atom": 27.0, "magnetic_order_without_4f_moments": "none", "formation_energy_with_spin_orbit_eV_per_atom": -0.838, "dimensions_of_bonding": 3, "is_polar": false, "nearest_neighbours_Å": {"Au–Bi": 2.89, "Pr–Au": 3.14}, "neighbours": {"Pr": "4 Au at 3.14 Å and 8 Bi (4 at 3.50 and 4 at 3.61 Å)", "Au": "4 Bi at 2.89 Å and 4 Pr at 3.14 Å", "Bi": "3 Au at 2.89 Å and 6 Pr (3 at 3.50 and 3 at 3.61 Å)"}, "shortest_distances_of_other_pairs_Å": {"Bi–Bi": 3.78}, "lowest_mixture_of_other_formulas": [{"formula": "PrAu2Bi", "space_group": "P6_3/mmc", "share_of_atoms": 0.4, "formation_energy_eV_per_atom": -0.731, "structure_is_by_analogy": true}, {"formula": "PrAuBi2", "space_group": "P4/nmm", "share_of_atoms": 0.4, "formation_energy_eV_per_atom": -0.672, "structure_is_from": "the Materials Project"}, {"formula": "PrBi", "space_group": "Fm-3m", "share_of_atoms": 0.2, "formation_energy_eV_per_atom": -1.219, "structure_is_from": "the Materials Project"}], "energy_above_that_mixture_meV_per_atom": -64}, "notes_on_the_results": {"notes": ["With a gap as narrow as this crystal's, r²SCAN+rVV10 can put the wrong valley lowest, as it does in Ge.", "The relaxed crystal is itself among the listed phases, one from the Materials Project, and the Materials Project or the COD lists a sample in its space group.", "No moments survive from a start with parallel spins.", "The band gap is indirect, from a point near k = (0.43, 0, 0) to a point near k = (0.58, 0, 0). At their nearest, the two edges' k-points lie 0.09 Å⁻¹ apart. The least direct gap lies at a point near k = (0.58, 0, 0). The calculation leaves out spin–orbit coupling, which may narrow or close its gap. In our tests on 266 insulators with bismuth, it took 0.45 eV off the gap in the median, and up to 1.7. Here k is in the reciprocal axes of the conventional cell.", "In VASP's r²SCAN, the gap with spin–orbit coupling is 0.34 eV, against 0.57 eV without it. Its band edges weren't searched for again with spin–orbit coupling, so its gap with that may be too wide. Its two gaps alone don't show whether spin–orbit coupling has inverted the bands. That doesn't show what the gap in our DFT code's r²SCAN+rVV10 would be with the coupling."]}, "run_times": {"relaxation_and_ground_state": ["The learned potential PET-OMat, first guess at the structure, which DFT may not use (20 atoms): 8 s on 4 vCPUs (AMD EPYC).", "Our DFT code, r²SCAN+rVV10 single point, 3 runs (20 atoms): from 36 s (5×5×5 k-mesh) to 45 s (3×3×3 k-mesh, spin-polarised) on 4 vCPUs (AMD EPYC), summing to 2.0 min.", "Our DFT code, r²SCAN+rVV10 relaxation (20 atoms, 32 k-points, 4 steps): 16 s on 16 vCPUs (AMD EPYC).", "Our DFT code, r²SCAN+rVV10 single point with band energies, 3 runs (20 atoms, 4×4×4 k-mesh): from 19 s (bands at 20 k-points) to 24 s (bands at 28 k-points) on 16 vCPUs (AMD EPYC), summing to 65 s."]}}